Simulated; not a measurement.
{"formula": "Y2Rh5Ge2Bi", "space_group": "P4/mbm", "property": "orbital make-up of the electronic states", "method": {"name": "r²SCAN, with Löwdin's projections of the states", "program": "our DFT code", "known_error": "In our tests on 61 crystals, our DFT code and VASP agreed within 0.05 eV on a centre and 1 point on a share nine times in ten, but another choice of orbitals often changes a share by 10 to 60% of itself, and typically moves a centre by 0.1 eV, or by 0.3 for an early metal's d and 0.7 for a metal's p."}, "notes": ["Our DFT code projects the states on free atoms' orbitals, made orthogonal by Löwdin's method, and our own script averages over energy, so counts and shares are approximate.", "A shell's centre is the mean energy of the middle 80% of its filled states, over all its element's atoms, and its marks are the means around their 10% and 90% points. Its count includes its share of the bonds, so a formally empty shell has one too.", "Energies are from the Fermi level, and states are counted down to −12 eV, or −17 for Y 4d, Ge 4s, Ge 4p, Bi 6s and Bi 6p. A shell may have gaps between its marks, so its centre is a mean and needn't be a level. Weight in a distant band can pull a mark far out, and the centre too.", "Densities of states are of both spins, and are converged to about 5%, except beside narrow peaks and in dips. Those at the Fermi level are averaged over about 0.1 eV, so beside a steep edge they take in its tail.", "The rest of the states lies in shells that aren't named, such as most elements' outer s, or in no orbital, as between the atoms. Most metals' empty p shells aren't projected on, so their neighbours' counts and shares take in part of that weight.", "The d shell of Y is wide enough to take in part of the neighbours' states, so its weight in the filled states and at the Fermi level can be too high.", "These states are calculated without spin–orbit coupling, which would split Bi 6p."], "structure": {"cell": {"a": 9.858, "c": 3.641}, "sites": [["Y", "4g", 0.1761, 0.6761, 0], ["Rh", "2c", 0, 0.5, 0.5], ["Rh", "8j", 0.0691, 0.2176, 0.5], ["Ge", "4g", 0.3794, 0.8794, 0], ["Bi", "2a", 0, 0, 0]], "relaxed_in": "r²SCAN", "starting_structure": "a calculated one from the Alexandria database"}, "values": {"filled_shells": {"Y 4d": {"electrons_per_atom": 2.0, "centre_eV": -3.19, "lower_mark_eV": null, "upper_mark_eV": -0.8}, "Rh 4d": {"electrons_per_atom": 8.4, "centre_eV": -2.89, "lower_mark_eV": -4.9, "upper_mark_eV": -1.4}, "Ge 4s": {"electrons_per_atom": 1.3, "centre_eV": -10.25, "lower_mark_eV": -11.1, "upper_mark_eV": -6.1}, "Ge 4p": {"electrons_per_atom": 2.7, "centre_eV": -4.59, "lower_mark_eV": -6.2, "upper_mark_eV": -1.8}, "Bi 6s": {"electrons_per_atom": 1.7, "centre_eV": -11.76, "lower_mark_eV": -12.6, "upper_mark_eV": -6.2}, "Bi 6p": {"electrons_per_atom": 3.2, "centre_eV": -4.02, "lower_mark_eV": -5.9, "upper_mark_eV": -1.3}}, "states_at_the_fermi_level_per_eV_per_atom": 0.66, "mean_states_per_eV_per_atom_in_ranges_from_the_fermi_level": {"−1.5 to 0 eV": 0.43, "−0.3 to 0 eV": 0.48, "0 to 0.3 eV": 0.6, "0 to 1.5 eV": 0.69}, "shares_at_the_fermi_level_percent": {"Rh 4d": 50, "Y 4d": 15, "Ge 4p": 7, "Bi 6p": 7, "Bi 6s": 2, "Ge 4s": 2, "the rest": 17}, "states_at_the_fermi_level_per_eV_per_atom_of_its_element": {"Y 4d": 0.49, "Rh 4d": 0.66, "Ge 4s": 0.058, "Ge 4p": 0.23, "Bi 6s": 0.14, "Bi 6p": 0.44}}, "ground_state": {"method": "r²SCAN", "program": "our DFT code", "energy_above_hull_meV_per_atom": 56, "magnetic_order": "none"}, "notes_on_the_results": {"notes": ["Part of Y 4d lies far down, among the s bands, which pull its lower mark down to −7.5 eV, so that isn't given as a value.", "Within 1.5 eV of the Fermi level the density of states, per eV and atom and averaged over about 0.1 eV, is highest (1.07) at the lower end of that range. Within 1.5 eV of the Fermi level it is lowest (0.22) at −0.45 eV."]}, "run_times": {"this_property": ["Our DFT code, r²SCAN single point with density of states (20 atoms, 160 k-points, 882-point k-mesh for the density of states): 1.9 min on 16 vCPUs (Intel Xeon)."]}}